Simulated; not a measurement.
{"material": "amorphous Ge₄₉Se₂₉Te₁₇S₅", "family": "selector and phase-change alloys", "design": {"base": "Ge", "second": "S", "second_percent": 5, "third": "Te", "third_percent": 17, "fourth": "Se", "fourth_percent": 29}, "nominal_atomic_percent": {"Ge": 49.0, "S": 5.0, "Se": 29.0, "Te": 17.0}, "method": "One cell of this glass, which learned potentials quenched from the melt and DFT then relaxed. One cell's values scatter about the glass's. The melts were cooled under a load, which was chosen to bring six trial glasses near their measured densities. So fast a quench leaves more disorder than a real glass has, and the composition may really crystallise or unmix. VASP then calculated the cells in r²SCAN+rVV10 at one k-point, without spin. A cell counts as relaxed if no force is over 0.15 eV/Å. A learned potential proposes how the ions follow a strain or a field, and directions in which it slides are pinned. That can leave one cell's modulus a fifth too high. The moduli are Voigt's averages, an upper bound. Neighbours are counted within 0.4 Å of the sum of their covalent radii but not across four-membered rings, and their means are over the atoms. The mean bond length averages each kind of bond's median. The formation energy is from the elements' crystals and molecules, whose runs had their own cutoff and k-meshes, with no correction. The electrons' responses are plain r²SCAN's. The spectrum is of independent electrons on a finer mesh, with the empty bands raised by HSE06's shift. Tauc's line is fitted where α is 100,000 to 400,000 per cm. The index is at 1550 nm, from that spectrum alone. The index leaves out the defects' absorption, below the Tauc gap or under 0.25 eV in r²SCAN. A nearly gapless cell's index can be a fifth from the others'.", "check_against_measurements": {"summary": "Against measurements on chalcogenide films and glasses, this method's mean error, and its root-mean-square error in a change, were: density 3% low and 4% (32 cases, and 1 with no value); Young's modulus 14% low and 20% (32 cases); index 7% high and 11% (18 cases); dielectric constant κ 4% high and 24% (8 cases, and 2 with no value); Tauc gap 22% low and 29% (27 cases). Over amorphous materials of all sorts, they were 1% high and 2% for 50 bond lengths, and 1% high and 13% for 53 coordination numbers. Between like materials the Tauc gap did no better than predicting no change. There were too few cases to judge dielectric constant κ. No formation energy or thermal conductivity was compared.", "properties": {"density": {"bar": "met", "least_change_taken_as_resolved": "10%"}, "Young's modulus": {"bar": "missed, with an error in a change of 20%, against a bar of 13% and 44% for predicting no change", "least_change_taken_as_resolved": "22%"}, "refractive index": {"bar": "missed, with an error in a change of 11%, against a bar of 3.5% and 22% for predicting no change", "least_change_taken_as_resolved": "13%"}, "mean bond length": {"bar": "missed, with an error in a change of 2.7% among films, against a bar of 2% and 22% for predicting no change", "least_change_taken_as_resolved": "4%"}, "mean coordination number": {"bar": "missed, with an error in a change of 13% (15% among films), against a bar of 10% and 69% for predicting no change", "least_change_taken_as_resolved": "17%"}}, "failed": {"Tauc gap, between like materials": "an error in a change of 29%, against a bar of 9% and 24% for predicting no change"}}, "atoms_in_the_cell": {"Ge": 49, "S": 5, "Se": 29, "Te": 17}, "density_g_per_cm3": 5.086, "youngs_modulus_gpa": 35.191, "mean_coordination": 3.06, "mean_bond_length_angstrom": 2.567, "formation_energy_ev_per_atom": -0.064, "refractive_index": 4.247, "tauc_gap_ev": 0.318, "bulk_modulus_gpa": 26.212, "shear_modulus_gpa": 13.787, "hse06_gap_between_levels_at_gamma_ev": 0.621, "failures": ["It gave no response to a field. Its gap in r²SCAN is under 0.25 eV, which is too narrow for a finite field."], "structure_from_the_learned_potential": {"cubic_cell_side_angstrom": 13.876, "positions_angstrom": {"Ge": [[1.088, 1.622, 0.893], [8.919, 10.25, 0.928], [4.362, 8.115, 9.411], [11.242, 3.876, 10.774], [5.22, 3.689, 7.083], [6.62, 2.028, 4.62], [12.438, 13.217, 5.4], [7.266, 8.216, 1.198], [11.169, 7.204, 8.881], [2.565, 1.908, 5.058], [13.01, 4.126, 7.558], [0.379, 7.996, 4.826], [5.254, 1.182, 13.327], [8.21, 10.012, 4.912], [3.992, 10.246, 2.755], [5.277, 12.719, 10.052], [9.788, 0.404, 2.478], [5.497, 3.737, 13.373], [6.576, 12.365, 3.416], [1.001, 5.897, 8.2], [7.071, 4.682, 1.264], [6.3, 7.06, 4.447], [0.002, 7.751, 11.242], [6.644, 8.99, 9.207], [1.628, 11.936, 2.753], [3.039, 4.248, 13.617], [8.244, 6.039, 11.344], [1.778, 11.483, 5.201], [1.304, 6.099, 2.069], [13.402, 13.664, 13.321], [13.244, 11.121, 13.494], [5.774, 6.213, 6.763], [0.842, 5.406, 12.77], [10.654, 9.679, 11.373], [4.298, 11.053, 11.658], [1.689, 10.717, 0.497], [11.135, 1.29, 6.292], [6.099, 9.863, 13.06], [7.645, 2.379, 9.573], [11.404, 5.264, 4.102], [3.998, 0.223, 6.366], [11.839, 10.173, 3.172], [12.79, 3.199, 1.725], [10.108, 12.255, 11.595], [12.084, 1.348, 10.332], [2.018, 2.573, 9.458], [5.907, 5.126, 11.356], [9.132, 4.573, 3.071], [12.049, 11.482, 8.404]], "S": [[5.658, 3.679, 9.63], [5.467, 11.505, 1.564], [2.203, 3.844, 1.833], [13.484, 7.818, 8.902], [8.805, 11.371, 2.966]], "Se": [[0.771, 13.247, 6.374], [0.042, 13.798, 10.974], [13.173, 10.257, 11.259], [7.668, 8.8, 11.322], [4.072, 11.806, 5.66], [4.027, 6.599, 11.217], [10.305, 9.743, 8.947], [6.593, 0.575, 11.148], [0.124, 8.992, 2.707], [11.321, 11.224, 6.051], [1.801, 6.156, 4.504], [0.597, 4.657, 10.36], [13.652, 1.868, 8.301], [8.849, 3.397, 11.578], [2.793, 12.365, 12.958], [10.737, 4.266, 8.346], [12.596, 5.676, 2.03], [2.751, 3.668, 7.297], [4.593, 3.281, 4.386], [11.377, 9.833, 0.655], [3.817, 7.533, 7.209], [1.096, 9.574, 6.438], [13.196, 3.429, 13.162], [8.468, 6.344, 0.014], [7.688, 7.385, 7.754], [5.69, 9.381, 4.547], [9.383, 0.403, 4.885], [10.246, 2.807, 1.724], [6.39, 0.531, 6.465]], "Te": [[6.841, 11.458, 8.344], [11.869, 7.319, 5.675], [2.731, 1.881, 12.47], [7.053, 0.963, 2.247], [10.864, 0.438, 13.098], [3.206, 13.728, 8.845], [11.325, 6.791, 11.661], [10.201, 13.565, 9.192], [7.888, 12.104, 13.178], [12.833, 12.786, 2.764], [2.96, 0.296, 2.587], [5.162, 6.222, 2.256], [8.755, 7.625, 3.634], [2.654, 9.915, 9.998], [3.279, 8.662, 0.629], [8.268, 3.837, 5.459], [12.788, 3.175, 5.046]]}}, "structure_relaxed_by_dft": {"cubic_cell_side_angstrom": 13.873, "positions_angstrom": {"Ge": [[1.381, 1.621, 0.885], [8.701, 10.3, 0.892], [4.373, 8.235, 9.376], [11.022, 3.783, 10.619], [5.174, 3.522, 7.026], [6.985, 1.791, 4.699], [12.295, 13.292, 5.404], [7.059, 8.322, 1.203], [11.451, 7.176, 8.89], [2.678, 1.822, 5.029], [12.782, 4.27, 7.558], [0.211, 8.014, 4.808], [5.541, 1.055, 13.187], [7.902, 10.068, 4.881], [3.906, 10.308, 2.56], [5.439, 12.611, 10.083], [9.661, 0.466, 2.083], [5.71, 3.634, 13.484], [6.299, 12.39, 3.194], [1.036, 5.916, 8.005], [7.2, 4.855, 1.269], [6.183, 7.038, 4.432], [0.303, 7.705, 11.204], [6.705, 8.894, 9.128], [1.654, 11.875, 2.78], [3.272, 4.294, 13.805], [8.347, 6.326, 11.393], [1.661, 11.545, 5.256], [1.296, 5.965, 2.119], [13.583, 13.743, 13.389], [12.86, 11.215, 13.462], [5.704, 6.039, 6.722], [1.043, 5.467, 12.884], [10.787, 9.489, 11.415], [4.297, 10.964, 11.682], [1.412, 10.858, 0.417], [10.957, 1.393, 6.251], [5.382, 8.901, 12.876], [7.503, 2.652, 9.488], [11.336, 5.31, 3.984], [4.063, 0.152, 6.437], [11.67, 10.166, 3.227], [12.78, 3.149, 1.669], [10.455, 12.235, 12.002], [12.084, 1.36, 10.446], [2.007, 2.644, 9.5], [6.081, 5.235, 11.569], [9.082, 4.534, 3.059], [12.235, 11.282, 8.323]], "S": [[5.543, 3.953, 9.79], [5.494, 11.309, 1.279], [2.295, 3.724, 1.989], [13.711, 7.888, 8.849], [8.573, 11.412, 2.96]], "Se": [[0.605, 13.313, 6.432], [0.205, 0.159, 11.04], [13.226, 10.153, 11.311], [7.61, 8.818, 11.324], [3.924, 11.68, 5.941], [4.25, 6.978, 11.53], [10.434, 9.524, 8.929], [6.829, 0.568, 10.972], [13.816, 8.976, 2.689], [11.072, 11.373, 6.147], [1.592, 6.106, 4.622], [1.554, 5.082, 10.353], [13.528, 2.102, 8.404], [8.845, 3.318, 11.599], [2.731, 12.355, 12.899], [10.411, 4.155, 8.326], [12.581, 5.652, 1.942], [2.71, 3.586, 7.247], [4.793, 3.095, 4.49], [11.117, 9.675, 0.741], [3.689, 7.306, 7.35], [0.895, 9.604, 6.424], [13.499, 3.451, 13.142], [8.573, 6.577, 0.084], [7.644, 7.132, 7.807], [5.4, 9.315, 4.535], [9.371, 0.558, 4.604], [10.169, 2.954, 1.483], [6.483, 0.263, 6.474]], "Te": [[6.979, 11.355, 8.308], [11.666, 7.344, 5.64], [3.003, 1.935, 12.515], [6.917, 1.014, 2.12], [11.085, 0.802, 13.085], [3.404, 0.002, 8.978], [11.558, 6.634, 11.656], [10.415, 13.311, 9.48], [8.026, 12.207, 13.107], [12.709, 12.779, 2.79], [3.139, 0.17, 2.603], [5.087, 6.115, 2.253], [8.627, 7.718, 3.608], [2.709, 10.118, 9.765], [2.906, 8.699, 0.587], [8.267, 3.985, 5.5], [12.642, 3.228, 5.03]]}}, "run_times": ["melt and quench on a learned NEP in LAMMPS, and an anneal on PET-MAD-S 1.6, 6 runs (100 atoms): 1,076 to 2,203 s each on 4 vCPUs (AMD EPYC).", "r²SCAN+rVV10 relaxation in VASP, 6 runs (100 atoms): 280 to 1,771 s each on 16 vCPUs (AMD EPYC, Intel Xeon).", "r²SCAN response to a field in VASP, with no result, 2 runs: 105 to 7,357 s each on 16 vCPUs (AMD EPYC).", "r²SCAN+rVV10 elastic constants in VASP, 6 runs (100 atoms): 533 to 978 s each on 16 vCPUs (AMD EPYC, Intel Xeon).", "HSE06 levels in VASP, 4 runs (100 atoms): 182 to 233 s each on 16 vCPUs (AMD EPYC, Intel Xeon).", "r²SCAN optical spectrum in VASP, 4 runs (100 atoms): 315 to 833 s each on 16 vCPUs (AMD EPYC, Intel Xeon).", "r²SCAN response to a field in VASP, 2 runs (100 atoms): 2,011 to 2,682 s each on 16 vCPUs (AMD EPYC).", "r²SCAN+rVV10 force constants in VASP, 2 runs (100 atoms): 582 to 857 s each on 16 vCPUs (AMD EPYC, Intel Xeon)."]}